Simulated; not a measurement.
{"formula": "TlTiO(PO4)", "space_group": "Pna2_1", "property": "relaxed structure and ground state", "method": {"name": "r²SCAN+D3", "program": "dft", "in_general": "The crystal is relaxed with density functional theory in a plane-wave PAW code, using r²SCAN+D3, with spin. That is r²SCAN, a meta-GGA functional, with the D3(BJ) correction for dispersion forces. DFT starts from a learned potential's guess (PET-MAD or PET-OMat) where that lies near the starting structure, and from the starting structure too where the guess goes far. A few collinear magnetic orders are tried wherever a moment survives, and the relaxation keeps the starting symmetry unless such an order lowers it. All this is at 0 K, for perfectly ordered crystals, without zero-point energy, spin–orbit coupling or a Hubbard U. D3 adds an attraction between pairs of atoms, whose strength goes by their elements and their numbers of neighbours. It is used with Becke–Johnson damping and without its three-body term. D4 has one, but its pair terms differ too, since they depend on charges and have other fitted numbers. In the binding between layers, chains or molecules, that difference outweighed the triples in about half of 38 crystals that we compared. For some elements the pairs' strength can change abruptly with the number of neighbours, which put steps of up to 75 meV per atom in the energies of their measured crystals as we scaled the cells. Such steps turned up with Cr, Mn, Fe, Co, Ni, Ge, Mo, Tc, Ru, Pd, In, Sn, W, Re, Tl and Pb, though seldom with some of them.", "caveats": ["Spin–orbit coupling, which is left out, may narrow this gap. In our tests on 202 insulators with thallium, pooled over methods from PBE and r²SCAN to hybrids and G₀W₀, it took 0.15 eV off the gap in the median, and up to 1.0."]}, "notes": ["The dispersion term of r²SCAN+D3 can change abruptly with an atom's number of neighbours. As we scaled measured crystals' cells, this put steps of up to 6 meV per atom in the energies of some with Tl. We didn't check this crystal or its elements' references for such a step. One could make its cell and energy wrong."], "caution": "Some of these results are doubtful; see the notes after them.", "structure": {"cell": {"a": 12.956, "b": 6.5, "c": 10.528}, "sites": [["Tl", "4a", 0.1025, 0.1864, 0], ["Tl", "4a", 0.119, 0.7818, 0.2517], ["Ti", "4a", 0.129, 0.4951, 0.5756], ["Ti", "4a", 0.2469, 0.76, 0.8246], ["P", "4a", 0.0002, 0.3344, 0.3201], ["P", "4a", 0.1813, 0.0012, 0.568], ["O", "4a", 0.0131, 0.5379, 0.6972], ["O", "4a", 0.013, 0.4783, 0.4339], ["O", "4a", 0.0958, 0.8032, 0.8392], ["O", "4a", 0.0979, 0.2018, 0.3019], ["O", "4a", 0.1145, 0.1907, 0.5962], ["O", "4a", 0.1158, 0.8106, 0.5385], ["O", "4a", 0.2205, 0.4597, 0.4381], ["O", "4a", 0.223, 0.5465, 0.6934], ["O", "4a", 0.2473, 0.4586, 0.1824], ["O", "4a", 0.2471, 0.5424, 0.953]], "relaxed_in": "r²SCAN+D3", "starting_structure": "a measured one from the Crystallography Open Database", "before_relaxation": {"space_group": "Pna2_1", "cell": {"a": 12.906, "b": 6.468, "c": 10.519}, "sites": [["Tl", "4a", 0.1027, 0.1958, 0], ["Tl", "4a", 0.1139, 0.79, 0.2428], ["Ti", "4a", 0.1283, 0.5003, 0.576], ["Ti", "4a", 0.2471, 0.7686, 0.825], ["P", "4a", 0.0012, 0.3343, 0.317], ["P", "4a", 0.1815, 0.0026, 0.5642], ["O", "4a", 0.0116, 0.539, 0.693], ["O", "4a", 0.0145, 0.482, 0.427], ["O", "4a", 0.0941, 0.805, 0.833], ["O", "4a", 0.0999, 0.204, 0.3], ["O", "4a", 0.1143, 0.19, 0.594], ["O", "4a", 0.115, 0.813, 0.534], ["O", "4a", 0.223, 0.465, 0.435], ["O", "4a", 0.2234, 0.545, 0.689], ["O", "4a", 0.2463, 0.459, 0.178], ["O", "4a", 0.2458, 0.545, 0.949]]}}, "values": {"volume_Å3_per_atom": 13.85, "density_g_per_cm3": 5.44, "formation_energy_eV_per_atom": -2.58, "band_gap_eV": 3.01, "least_direct_gap_eV": 3.03, "magnetic_order": "none"}, "measured": ["Measured at 293 K: a = 12.906 Å, b = 6.468 Å and c = 10.519 Å (European Journal of Solid State and Inorganic Chemistry 33, 607, 1996; COD 4030820). The relaxed volume is 1.0% larger. In the measured cell, the relaxed fractional coordinates put every atom within 0.11 Å of its measured place."], "notes_on_the_results": {"notes": ["Relaxed TlTiO(PO₄): space group Pna2_1, 64 atoms in the primitive cell, 13.85 Å³ per atom, 5.44 g/cm³", "Neighbours: Tl1 has 9 O at 2.73 to 3.21 Å [2 more O at 3.76 to 3.87 Å]. Tl2 has 8 O at 2.74 to 3.22 Å [1 more O at 3.44 Å]. Ti1 and Ti2 have 6 O at 1.77 to 2.12 Å [TiO₆ octahedron, uneven bonds, angles 82 to 100°]. P1 and P2 have 4 O at 1.53 to 1.55 Å. O1, O2, O4 and O9 have 1 P at 1.53 to 1.55 Å, 1 Ti at 1.98 to 2.12 Å (P–O–Ti 131 to 134°) and 2 Tl (1 at 2.73 to 2.79 and 1 at 3.08 to 3.21 Å). O3 has 1 P at 1.55 Å, 1 Ti at 1.98 Å (P–O–Ti 135°) and 1 Tl at 3.01 Å. O5 has 1 P at 1.53 Å and 1 Ti at 2.00 Å (P–O–Ti 136°). O6 and O10 have 1 P at 1.53 to 1.55 Å, 1 Ti at 1.96 to 2.09 Å (P–O–Ti 132 to 135°) and 2 Tl at 2.86 to 3.22 Å. O7 has 2 Ti at 1.81 and 1.88 Å (138° apart) and 2 Tl at 2.80 and 3.16 Å. O8 has 2 Ti at 1.77 and 1.98 Å (137° apart) and 2 Tl at 2.74 and 3.18 Å. The shortest Tl–P distance is 3.37 Å, Ti–Ti 3.45 Å, Tl–Ti 3.64 Å and Tl–Tl 3.74 Å.", "Formation energy: −2.580 eV per atom, from hcp Tl (space group P6_3/mmc), ω-Ti (space group P6/mmm; r²SCAN+D3 puts this form 22 meV per atom lower than hcp Ti), black P (space group Cmce; measured enthalpies usually start from red P or else from white P, which lies higher) and O₂ molecules.", "Magnetism: no moments survive from a start with parallel spins.", "Band gap (r²SCAN+D3): 3.01 eV, indirect, from a point near k = (0, 0, 0.44) to Γ. At their nearest, the two edges' k-points lie 0.27 Å⁻¹ apart. The least direct gap is 3.03 eV, at Γ. Spin–orbit coupling, which is left out, may narrow this gap. In our tests on 202 insulators with thallium, pooled over methods from PBE and r²SCAN to hybrids and G₀W₀, it took 0.15 eV off the gap in the median, and up to 1.0. Here k is in the reciprocal axes of the conventional cell."], "on_the_method": {"caveats": ["D3's coefficients change steeply with this crystal's size, which may have given it a false cell, energy, modulus or magnetic order."]}}, "run_times": {"this_calculation": ["The learned potential PET-MAD, first guess at the structure, which DFT may not use (64 atoms): 16 s on 4 vCPUs (AMD EPYC).", "r²SCAN+D3 single point (64 atoms, 12 k-points, spin-polarised): 24 s on 16 vCPUs (AMD EPYC).", "r²SCAN+D3 relaxation, 2 runs (64 atoms): 36 s (12 k-points, 9 steps) and 53 s (54 k-points, 3 steps) on 16 vCPUs.", "r²SCAN+D3 single point with band energies, 3 runs (64 atoms, 12 k-points): from 25 s (bands at 7 k-points) to 60 s (bands at 40 k-points) on 16 vCPUs (Intel Xeon), summing to 2.1 min.", "s-dftd3, D3 dispersion energies at several volumes (64 atoms): 1 s on 4 vCPUs (AMD EPYC).", "Together these used 65 vCPU-minutes."]}}